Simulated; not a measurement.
{"formula": "Ca4Ni2Ga3", "space_group": "C2/m", "property": "orbital make-up of the electronic states", "method": {"name": "r²SCAN, with Löwdin's projections of the states", "program": "our DFT code", "known_error": "In our tests on 61 crystals, our DFT code and VASP agreed within 0.05 eV on a centre and 1 point on a share nine times in ten, but another choice of orbitals often changes a share by 10 to 60% of itself, and typically moves a centre by 0.1 eV, or by 0.3 for an early metal's d and 0.7 for a metal's p."}, "notes": ["Our DFT code projects the states on free atoms' orbitals, made orthogonal by Löwdin's method, and our own script averages over energy, so counts and shares are approximate.", "A shell's centre is the mean energy of the middle 80% of its filled states, over all its element's atoms, and its marks are the means around their 10% and 90% points. Its count includes its share of the bonds, so a formally empty shell has one too.", "Energies are from the Fermi level, and states are counted down to −12 eV, or −17 for Ga 4s and Ga 4p. A shell may have gaps between its marks, so its centre is a mean and needn't be a level. Weight in a distant band can pull a mark far out, and the centre too.", "Densities of states are of both spins, and are converged to about 5%, except beside narrow peaks and in dips. Those at the Fermi level are averaged over about 0.1 eV, so beside a steep edge they take in its tail.", "The rest of the states lies in shells that aren't named, such as most elements' outer s, or in no orbital, as between the atoms. Most metals' empty p shells aren't projected on, so their neighbours' counts and shares take in part of that weight.", "The empty d shell of Ca is projected on for the shares, and not for the counts.", "The d shell of Ca is wide enough to take in part of the neighbours' states, so its weight at the Fermi level can be too high."], "values": {"filled_shells": {"Ni 3d": {"electrons_per_atom": 9.0, "centre_eV": -1.92, "lower_mark_eV": -2.8, "upper_mark_eV": -1.1}, "Ga 4s": {"electrons_per_atom": 1.5, "centre_eV": -6.32, "lower_mark_eV": -8.7, "upper_mark_eV": -2.3}, "Ga 4p": {"electrons_per_atom": 2.9, "centre_eV": -2.36, "lower_mark_eV": -5.6, "upper_mark_eV": -0.5}}, "states_at_the_fermi_level_per_eV_per_atom": 0.46, "mean_states_per_eV_per_atom_in_ranges_from_the_fermi_level": {"−1.5 to 0 eV": 0.66, "−0.3 to 0 eV": 0.49, "0 to 0.3 eV": 0.54, "0 to 1.5 eV": 0.66}, "shares_at_the_fermi_level_percent": {"Ga 4p": 33, "Ca 3d": 32, "Ni 3d": 20, "Ga 4s": 2, "the rest": 13}, "states_at_the_fermi_level_per_eV_per_atom_of_its_element": {"Ca 3d": 0.34, "Ni 3d": 0.41, "Ga 4s": 0.033, "Ga 4p": 0.45}}, "structure": {"cell": {"a": 15.626, "b": 3.858, "c": 7.116, "beta": 109.05}, "sites": [["Ca", "4i", 0.2303, 0, 0.1875], ["Ca", "4i", 0.4233, 0, 0.6178], ["Ni", "4i", 0.4158, 0, 0.0518], ["Ga", "2a", 0, 0, 0], ["Ga", "4i", 0.0997, 0, 0.7473]], "relaxed_in": "r²SCAN", "starting_structure": "a calculated one from the Alexandria database"}, "ground_state": {"method": "r²SCAN", "program": "our DFT code", "energy_above_hull_meV_per_atom": 68, "magnetic_order": "none"}, "notes_on_the_results": {"notes": ["Within 1.5 eV of the Fermi level the density of states, per eV and atom and averaged over about 0.1 eV, is highest (1.29) at the lower end of that range. Within 1.5 eV of the Fermi level it is lowest (0.45) at −0.05 eV."]}, "run_times": {"this_property": ["Our DFT code, r²SCAN single point with density of states, 2 runs (9 atoms, 600 k-points, 3,240-point k-mesh for the density of states): 60 to 67 s each on 16 vCPUs (AMD EPYC).", "Of these, the runs added for the analysis of the shells (methods run: r²SCAN) used 16 vCPU-minutes.", "Of these, the runs added for the analysis of the Fermi level (methods run: r²SCAN) used 18 vCPU-minutes.", "A calculation may also rest on runs that weren't added for it."]}}